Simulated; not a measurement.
{"formula": "Ba2MgBr6", "space_group": "P2_1/c", "property": "relaxed structure and formation energy", "method": {"name": "r²SCAN+rVV10", "program": "dft", "known_error": "On compounds with a large volume per atom in our tests, it missed measured formation enthalpies by 0.06 eV per atom and volumes by 1.7% on average. Its competing phases and elements may have used any of our builds. Put on one zero, their energies agreed within 0.13 meV per atom in nine of ten, but about one magnetic run in fifty ended in another state."}, "notes": ["A learned potential took the relaxation's first steps, and DFT finished it. No distortion of lower symmetry was looked for, except any that an order of spins or orbitals brings, so the crystal may be unstable against one.", "The hull is built from a list of measured and predicted phases of these elements, in the same method. Most of those were relaxed by a learned potential and then loosely by DFT, which in a few left the potential's cell as it was.", "A label such as Br1 counts that element's sites, in the structure's order.", "The formation energy is relative to bcc Ba, hcp Mg and solid Br₂.", "Our list of phases has no other structure of this formula, so none was compared.", "The gap of a halide in r²SCAN+rVV10 is typically 25 to 35% too narrow, by our tests."], "values": {"formation_energy_eV_per_atom": -2.267, "energy_above_hull_meV_per_atom": 7, "cohesive_energy_eV_per_atom": 3.95, "band_gap_eV": 5.21, "gap_is_direct": true, "least_direct_gap_eV": 5.21, "density_g_per_cm3": 4.49, "volume_Å3_per_atom": 31.98, "magnetic_order": "none", "dimensions_of_bonding": 3, "is_polar": false, "nearest_neighbours_Å": {"Mg–Br": 2.63, "Ba–Br": 3.24}, "neighbours": {"Ba": "9 Br (8 at 3.24 to 3.42 and 1 at 3.95 Å)", "Mg": "6 Br (2 at 2.63, 2 at 2.67 and 2 at 2.72 Å) [MgBr₆ octahedron, angles 86 to 94°]", "Br1": "1 Mg at 2.63 Å and 3 Ba (1 at 3.24, 1 at 3.28 and 1 at 3.95 Å)", "Br2": "1 Mg at 2.72 Å and 3 Ba (1 at 3.31, 1 at 3.36 and 1 at 3.40 Å)", "Br3": "1 Mg at 2.67 Å and 3 Ba (1 at 3.24, 1 at 3.32 and 1 at 3.42 Å)"}, "lowest_mixture_of_other_formulas": [{"formula": "BaBr2", "space_group": "Pnma", "share_of_atoms": 0.667, "formation_energy_eV_per_atom": -2.556, "structure_is_from": "the Materials Project"}, {"formula": "MgBr2", "space_group": "P-3m1", "share_of_atoms": 0.333, "formation_energy_eV_per_atom": -1.71, "structure_is_from": "the Materials Project"}], "energy_above_that_mixture_meV_per_atom": 7}, "structure": {"cell": {"a": 6.942, "b": 8.222, "c": 12.094, "beta": 123.51}, "sites": [["Ba", "4e", 0.2854, 0.1036, 0.743], ["Mg", "2a", 0, 0, 0], ["Br", "4e", 0.1616, 0.019, 0.2538], ["Br", "4e", 0.2116, 0.7055, 0.0479], ["Br", "4e", 0.3678, 0.1673, 0.046]], "relaxed_in": "r²SCAN+rVV10", "before_relaxation": {"source": "a calculated one from the Alexandria database", "space_group": "P2_1/c", "cell": {"a": 7.197, "b": 8.416, "c": 12.324, "beta": 123.87}, "sites": [["Ba", "4e", 0.2806, 0.106, 0.7438], ["Mg", "2a", 0, 0, 0], ["Br", "4e", 0.147, 0.0253, 0.2501], ["Br", "4e", 0.2109, 0.7077, 0.0529], ["Br", "4e", 0.3638, 0.1608, 0.0498]]}}, "notes_on_the_results": {"notes": ["Through its 9 Br, Ba shares faces with 2 Ba and 2 Mg, edges with 2 Ba and 1 Mg, and corners with 8 Ba and 1 Mg. Through its 6 Br, Mg shares faces with 4 Ba, edges with 2 Ba, and corners with 2 Ba.", "The relaxed crystal is itself among the listed phases, one from Alexandria.", "No moments survive from a start with parallel spins.", "The band gap is direct, at Γ."]}, "run_times": {"relaxation_and_ground_state": ["The learned potential PET-MAD, first guess at the structure, which DFT may not use (18 atoms): 14 s on 4 vCPUs (AMD EPYC).", "r²SCAN+rVV10 single point (18 atoms, 24 k-points, spin-polarised): 36 s on 4 vCPUs (Intel Xeon Platinum 8488C).", "r²SCAN+rVV10 single point (18 atoms, 72 k-points): 10 s on 16 vCPUs (Intel Xeon).", "r²SCAN+rVV10 relaxation (18 atoms, 24 k-points, 5 steps): 14 s on 4 vCPUs (AMD EPYC).", "r²SCAN+rVV10 single point with band energies (18 atoms, 24 k-points, bands at 53 k-points): 17 s on 16 vCPUs (Intel Xeon).", "r²SCAN+rVV10 single point with band energies (18 atoms, 24 k-points, bands at 5 k-points): 12 s on 4 vCPUs (Intel Xeon Platinum 8488C).", "Together these used 12 vCPU-minutes."]}}